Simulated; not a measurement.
{"material": "amorphous SiO₂/largely crystalline HfO₂ with an oxide layer of 75% Gd and 25% Ca", "family": "dipole layers between amorphous silica and largely crystalline hafnia", "design": {"dopant": "Gd", "codopant": "Ca", "share": 25}, "added_cations_1e14_per_cm2": {"Ca": 1.81, "Gd": 5.44}, "method": "Learned potentials made this structure. NEP89 quenched the two films, and PET-MAD relaxed them, and then, with every mass set to 25 u, melted the middle of the stack at 5000 K, held it at 3200 K for 4.5 ps, cooled it to 1400 K in 9 ps and then to 100 K, and relaxed it. r²SCAN in VASP at 420 eV (PAW, Γ point, dipole correction) then relaxed it for up to 12 steps, towards 0.12 eV/Å. Atoms tagged 0 stayed where the potentials put them, and those tagged 2 moved as one body. A threshold shift is the vacuum step of a blank, which is the same stack with a layer of HfO₂, less this stack's. The learned potential is poor for open 4f shells, so it melted Y in place of Gd, and only the DFT relaxation tells the two apart. There Gd is trivalent, with its 4f electrons held in the core, so their levels are left out of the gap. Our DFT code has no PAW file of Eu, Gd or Yb with 4f in the core, so VASP calculated these cells. The undoped ones are our DFT code's.", "check_against_measurements": "This method missed its check: for six elements, differences between mean shifts were 0.32 V off, where 0.25 was allowed and predicting no change gives 0.44. That supports a large change's direction, and not its size. The other quantities are unchecked. No measured shift was compared for Ca. Measured with Gd alone, in other stacks: about −0.35 V from a cap of unknown dose, though +0.11 V without the gate's silicon overlayer (Caraveo-Frescas et al., Applied Physics Letters, 2012).", "limits": "There is no silicon channel, gate metal or fixed charge, and the layer was put at the interface by hand. The potentials have no explicit long-range electrostatics. PET-MAD's energies favour large dipoles more than r²SCAN's do, so it probably exaggerates differences between layers. The slab's free faces can set its gap. The melt's height is fixed by an assumed volume for each oxide, which the added thickness mostly repeats.", "note": "This is one small glass. Its step scatters from glass to glass by 0.6 to 1.2 V, depending on the layer, so only the mean of many is a prediction. A state's shares are of its weight inside VASP's PAW spheres, and another division would give other shares.", "zero_of_the_shifts": "The blank only adds HfO₂ to HfO₂, which should shift nothing, yet its vacuum step lies 0.26 ± 0.05 V from that of the stack with no layer, for an unknown cause. So the zero of these shifts is unsure by about that much, and those from the blank were mostly more negative than the measured ones.", "threshold_shift_of_all_cells_V": {"mean": -0.67, "standard_error": 0.079, "cells": 127, "mean_from_the_stack_with_no_layer": -0.409}, "r2SCAN": {"vacuum_step_hafnia_less_silica_eV": -1.516, "slab_gap_eV": 3.755, "highest_filled_state_shares": {"Si": 0.01, "O": 0.96, "Hf": 0.0, "Gd": 0.01, "Ca": 0.02}, "lowest_empty_state_shares": {"Si": 0.0, "O": 0.18, "Hf": 0.82, "Gd": 0.01, "Ca": 0.0}, "threshold_shift_V": -0.024, "largest_force_left_eV_per_angstrom": 0.101, "dopants": {"Ca": {"effective_coordination_number": 5.2, "oxygen_bond_angstrom": 2.377, "share_of_its_oxygens_on_Si": 0.73, "share_of_its_oxygens_on_Hf": 0.27}, "Gd": {"effective_coordination_number": 5.05, "oxygen_bond_angstrom": 2.283, "share_of_its_oxygens_on_Si": 0.25, "share_of_its_oxygens_on_Hf": 0.82}}, "Si_O_Si_bridges": 43, "oxygens_on_one_Si": 10, "O_O_bonds": 0}, "structure_from_the_learned_potentials": {"cell_angstrom": [10.5, 10.5, 30.0], "elements": "Si O Si O O O O Si Si Si O Si Si O O O O O Si O O O Si Si O O Si O O Si Si O Si O O O O O Si O O Si O O O O O Si Si O O O O Si Si O O O O O O Si Si O O O O Si O Si O O O Hf Hf O Hf Hf O Hf Hf O O O O O O O O O Hf Hf Hf O O O O O O O Hf Hf Hf Hf O O O O Hf O O O Hf O O Hf O O O O O Hf O O O O O Hf O O O O Hf O Hf Hf Hf Hf O O O O O Hf O O Gd O Gd Gd Ca O Ca O O Gd Gd O Gd O O O O", "tags": "1111100100001101100111010101011000010011100001010010110000011100101110112221112112112111112221111212111212121111121222121121221211121111121112211111111111111111111", "positions_angstrom": [[6.381, 6.85, 10.009], [6.053, 7.732, 15.138], [1.728, 4.221, 10.978], [3.473, 7.166, 15.914], [7.182, 0.309, 10.175], [4.228, 0.771, 6.374], [3.615, 0.023, 8.728], [0.114, 6.714, 10.526], [8.544, 1.323, 6.49], [1.654, 8.799, 6.994], [7.317, 7.693, 6.471], [6.32, 3.353, 6.526], [8.224, 5.811, 12.047], [7.091, 2.905, 10.423], [10.498, 6.438, 8.915], [6.743, 6.046, 11.374], [9.112, 6.83, 11.138], [3.289, 8.769, 6.825], [4.272, 9.977, 7.343], [6.638, 8.412, 10.111], [0.603, 0.991, 12.563], [8.343, 6.182, 13.626], [1.027, 1.058, 6.205], [5.753, 2.945, 9.565], [3.034, 5.487, 8.391], [4.565, 2.076, 10.282], [7.544, 6.204, 7.113], [1.149, 7.758, 11.08], [8.376, 9.32, 8.354], [3.761, 0.896, 11.024], [7.705, 2.922, 11.935], [3.107, 3.1, 7.5], [0.102, 6.146, 7.335], [7.594, 2.522, 5.941], [7.888, 10.376, 6.074], [8.653, 1.635, 12.194], [9.104, 5.886, 6.806], [1.35, 9.315, 8.536], [1.873, 1.813, 13.029], [9.774, 0.178, 10.318], [0.58, 5.285, 11.291], [2.081, 4.222, 8.035], [1.308, 1.248, 7.81], [0.946, 4.78, 7.028], [2.177, 1.953, 5.427], [1.859, 3.229, 12.236], [8.712, 1.345, 8.134], [6.375, 9.678, 11.034], [7.343, 9.203, 7.074], [6.665, 4.953, 6.533], [3.334, 1.125, 12.63], [1.139, 9.95, 5.947], [4.777, 10.136, 11.2], [3.982, 5.498, 9.699], [8.544, 0.18, 9.258], [5.803, 9.532, 7.466], [6.145, 2.661, 8.004], [0.892, 7.412, 6.685], [7.179, 6.339, 8.692], [8.642, 4.255, 11.917], [1.541, 3.636, 9.48], [9.71, 0.42, 11.958], [2.012, 0.276, 8.922], [4.918, 3.121, 5.689], [3.096, 5.148, 11.031], [10.025, 1.533, 5.845], [2.212, 0.792, 10.439], [4.684, 6.896, 14.753], [5.15, 4.427, 9.529], [3.613, 2.255, 6.2], [4.752, 6.879, 9.838], [9.446, 9.634, 12.837], [2.012, 9.845, 22.724], [9.018, 8.173, 23.855], [0.279, 5.737, 22.246], [0.098, 6.526, 20.299], [9.036, 2.886, 21.61], [0.381, 3.599, 18.72], [9.027, 4.747, 22.752], [3.861, 3.304, 18.811], [5.481, 7.808, 20.062], [7.268, 6.928, 23.982], [0.26, 1.873, 17.696], [7.299, 1.301, 21.41], [5.516, 1.781, 23.429], [9.641, 9.895, 15.961], [5.751, 2.437, 19.667], [6.981, 10.404, 15.03], [4.143, 1.4, 18.033], [1.934, 10.312, 17.063], [3.759, 0.446, 23.262], [7.26, 0.445, 23.273], [5.515, 8.182, 23.848], [1.379, 7.419, 17.47], [3.789, 1.484, 21.511], [8.44, 7.632, 18.201], [2.002, 2.459, 19.597], [3.77, 9.368, 24.565], [10.184, 9.239, 19.138], [9.018, 1.777, 23.445], [10.035, 8.419, 17.172], [3.106, 1.459, 16.279], [3.265, 8.695, 17.27], [3.779, 5.74, 22.245], [3.804, 3.917, 20.996], [2.017, 1.781, 23.427], [7.219, 6.459, 20.264], [2.007, 7.274, 22.048], [7.146, 3.674, 18.385], [5.023, 7.771, 18.076], [5.342, 4.58, 18.262], [2.515, 8.84, 19.205], [2.057, 2.816, 21.673], [5.529, 4.754, 22.742], [0.862, 5.618, 14.654], [0.258, 0.443, 23.272], [5.509, 7.274, 22.042], [3.768, 6.926, 23.985], [4.819, 1.95, 15.355], [0.264, 9.363, 24.573], [6.837, 10.334, 18.126], [6.198, 0.318, 19.87], [7.258, 9.366, 24.573], [3.819, 6.54, 20.352], [2.028, 4.751, 22.743], [0.269, 6.922, 23.991], [7.273, 3.856, 21.28], [7.283, 5.738, 22.244], [0.309, 3.891, 21.072], [8.97, 3.324, 14.965], [2.109, 5.064, 18.826], [5.517, 9.846, 22.713], [6.028, 0.598, 16.511], [4.738, 9.622, 20.138], [9.509, 5.231, 15.284], [8.832, 7.982, 20.112], [5.507, 2.901, 21.728], [2.014, 8.177, 23.853], [7.013, 2.35, 16.962], [0.029, 4.684, 17.066], [0.297, 1.334, 21.387], [9.021, 7.27, 22.047], [9.012, 9.841, 22.727], [1.941, 6.97, 19.655], [1.723, 1.852, 14.668], [7.238, 9.1, 20.453], [1.307, 0.279, 19.171], [4.033, 7.562, 13.446], [8.148, 8.705, 14.195], [6.785, 6.85, 17.012], [2.043, 6.746, 12.782], [2.847, 3.356, 16.983], [4.924, 9.78, 13.727], [6.55, 3.01, 13.029], [6.739, 9.322, 12.537], [10.032, 1.532, 15.663], [2.106, 5.411, 16.457], [4.263, 10.012, 16.054], [6.38, 3.583, 15.028], [8.95, 3.255, 19.39], [7.644, 4.897, 16.801], [9.043, 7.22, 15.846], [5.0, 5.323, 14.962]]}, "structure_after_r2SCAN": {"cell_angstrom": [10.5, 10.5, 30.0], "elements": "Si O Si O O O O Si Si Si O Si Si O O O O O Si O O O Si Si O O Si O O Si Si O Si O O O O O Si O O Si O O O O O Si Si O O O O Si Si O O O O O O Si Si O O O O Si O Si O O O Hf Hf O Hf Hf O Hf Hf O O O O O O O O O Hf Hf Hf O O O O O O O Hf Hf Hf Hf O O O O Hf O O O Hf O O Hf O O O O O Hf O O O O O Hf O O O O Hf O Hf Hf Hf Hf O O O O O Hf O O Gd O Gd Gd Ca O Ca O O Gd Gd O Gd O O O O", "tags": "1111100100001101100111010101011000010011100001010010110000011100101110112221112112112111112221111212111212121111121222121121221211121111121112211111111111111111111", "positions_angstrom": [[6.376, 6.904, 9.988], [5.99, 8.265, 15.105], [1.717, 4.384, 10.956], [3.413, 7.886, 15.799], [7.173, 0.364, 10.132], [4.228, 0.771, 6.374], [3.615, 0.023, 8.728], [0.072, 6.847, 10.496], [8.544, 1.323, 6.49], [1.654, 8.799, 6.994], [7.317, 7.693, 6.471], [6.32, 3.353, 6.526], [8.193, 5.908, 12.036], [7.119, 2.951, 10.412], [10.498, 6.438, 8.915], [6.71, 6.095, 11.358], [9.083, 6.946, 11.154], [3.289, 8.769, 6.825], [4.272, 9.977, 7.343], [6.639, 8.457, 10.174], [0.672, 1.072, 12.579], [8.168, 6.214, 13.639], [1.027, 1.058, 6.205], [5.781, 3.009, 9.553], [3.034, 5.487, 8.391], [4.557, 2.169, 10.231], [7.544, 6.204, 7.113], [1.067, 7.968, 10.963], [8.376, 9.32, 8.354], [3.751, 1.0, 10.973], [7.778, 3.037, 11.901], [3.107, 3.1, 7.5], [0.102, 6.146, 7.335], [7.594, 2.522, 5.941], [7.888, 10.376, 6.074], [8.742, 1.761, 12.177], [9.104, 5.886, 6.806], [1.35, 9.315, 8.536], [1.894, 1.996, 12.989], [9.797, 0.261, 10.29], [0.617, 5.482, 11.301], [2.081, 4.222, 8.035], [1.308, 1.248, 7.81], [0.946, 4.78, 7.028], [2.177, 1.953, 5.427], [1.807, 3.384, 12.193], [8.712, 1.345, 8.134], [6.348, 9.774, 11.015], [7.343, 9.203, 7.074], [6.665, 4.953, 6.533], [3.355, 1.317, 12.578], [1.139, 9.95, 5.947], [4.757, 10.245, 11.161], [4.009, 5.554, 9.665], [8.544, 0.18, 9.258], [5.803, 9.532, 7.466], [6.145, 2.661, 8.004], [0.892, 7.412, 6.685], [7.179, 6.339, 8.692], [8.697, 4.382, 11.829], [1.518, 3.713, 9.494], [9.78, 0.526, 11.925], [2.012, 0.276, 8.922], [4.918, 3.121, 5.689], [3.123, 5.25, 11.003], [10.025, 1.533, 5.845], [2.205, 0.847, 10.418], [4.616, 7.458, 14.683], [5.196, 4.5, 9.517], [3.613, 2.255, 6.2], [4.756, 6.954, 9.763], [9.505, 9.71, 12.748], [1.942, 10.64, 22.6], [8.948, 8.968, 23.73], [0.209, 6.532, 22.122], [0.028, 7.237, 20.172], [8.964, 3.679, 21.509], [0.344, 4.28, 18.68], [8.958, 5.542, 22.627], [3.83, 4.039, 18.714], [5.37, 8.619, 19.978], [7.199, 7.723, 23.858], [0.152, 2.523, 17.746], [7.199, 2.076, 21.296], [5.447, 2.576, 23.304], [9.588, 10.391, 15.891], [5.702, 3.251, 19.583], [6.959, 10.963, 14.944], [4.19, 2.124, 17.982], [1.927, 11.069, 17.007], [3.69, 1.241, 23.137], [7.191, 1.24, 23.149], [5.446, 8.977, 23.724], [1.344, 8.062, 17.388], [3.743, 2.278, 21.408], [8.293, 8.276, 18.06], [1.991, 3.201, 19.519], [3.701, 10.163, 24.44], [10.088, 9.864, 19.017], [8.949, 2.572, 23.32], [9.952, 8.924, 17.088], [3.161, 2.118, 16.219], [3.18, 9.394, 17.177], [3.709, 6.535, 22.12], [3.747, 4.699, 20.9], [1.948, 2.576, 23.302], [7.109, 7.228, 20.156], [1.938, 8.069, 21.923], [7.124, 4.286, 18.246], [4.883, 8.513, 18.012], [5.351, 5.316, 18.093], [2.43, 9.524, 19.094], [2.011, 3.611, 21.565], [5.459, 5.549, 22.617], [0.851, 6.098, 14.549], [0.188, 1.238, 23.147], [5.44, 8.068, 21.918], [3.699, 7.721, 23.861], [4.845, 2.6, 15.275], [0.194, 10.158, 24.449], [6.773, 11.103, 18.079], [6.056, 1.115, 19.768], [7.188, 10.161, 24.449], [3.744, 7.308, 20.25], [1.958, 5.546, 22.619], [0.199, 7.717, 23.867], [7.214, 4.641, 21.21], [7.214, 6.533, 22.12], [0.251, 4.646, 20.976], [9.042, 3.777, 14.98], [2.107, 5.74, 18.743], [5.448, 10.641, 22.588], [6.028, 1.243, 16.391], [4.608, 10.405, 20.058], [9.517, 5.701, 15.25], [8.681, 8.715, 19.972], [5.452, 3.707, 21.635], [1.945, 8.972, 23.729], [6.983, 2.991, 16.83], [0.04, 5.321, 17.029], [0.227, 2.094, 21.274], [8.952, 8.065, 21.922], [8.942, 10.636, 22.603], [1.867, 7.658, 19.516], [1.779, 2.214, 14.605], [7.124, 9.873, 20.323], [1.21, 0.959, 19.148], [4.022, 8.026, 13.313], [8.118, 9.188, 14.24], [6.545, 7.312, 17.037], [2.061, 7.079, 12.661], [2.81, 3.984, 16.902], [4.949, 10.253, 13.697], [6.644, 3.185, 13.009], [6.731, 9.598, 12.54], [10.131, 2.023, 15.664], [2.124, 6.046, 16.339], [4.259, 10.681, 16.01], [6.461, 4.208, 14.855], [8.882, 3.983, 19.316], [7.701, 5.48, 16.714], [9.134, 7.704, 15.717], [4.866, 5.887, 14.994]]}, "run_times": ["melt and quench of 2 cells with the learned potential PET-MAD, 64 runs (163 atoms): 2,271 to 5,568 s each on 4 vCPUs (AMD EPYC, Intel Xeon).", "r²SCAN relaxation in VASP, 127 runs (163 atoms): 936 to 10,244 s each on 16 vCPUs (AMD EPYC, Intel Xeon).", "HSE06 single point in VASP, 4 runs (163 atoms): 1,462 to 2,427 s each on 16 vCPUs (AMD EPYC, Intel Xeon)."]}